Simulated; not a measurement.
{"formula": "MnMoN2", "space_group": "Pbcm", "property": "effective masses", "method": {"name": "r²SCAN without spin–orbit coupling or phonons, as the bare bands' conductivity masses, averaged over each edge's carriers at 300 K", "program": "The DFT code and BoltzTraP2 26.3.1", "known_error": "We have no test on magnets, whose masses depend strongly on the functional."}, "notes": ["A carrier's mass is the harmonic mean over directions.", "The distance to the next band is the least at one k-point, among the states within 0.1 eV of the edge.", "The moments are held in their order, which a real crystal may have lost at 300 K. Another order, even of nearly the same energy, can halve or double a heavy mass.", "The remaining notes are on the crystal's structure and ground state.", "r²SCAN can choose the wrong magnetic order, or give one to a crystal that really has none."], "caution": "Some of these results are doubtful; see the notes after them.", "structure": {"cell": {"a": 2.896, "b": 5.037, "c": 11.014}, "sites": [["Mn", "4c", 0.2117, 0.25, 0], ["Mo", "4d", 0.2504, 0.2491, 0.25], ["N", "8e", 0.2526, 0.5838, 0.6319]], "relaxed_in": "r²SCAN", "starting_structure": "a calculated one from the Materials Project"}, "values": {"electron_mass_mₑ": 0.85, "electron_masses_by_direction_mₑ": {"along c": 0.61, "along a": 0.81, "along b": 1.5}, "electron_density_of_states_mass_mₑ": 1.4, "effective_density_of_conduction_states_at_300_K_per_cm3": 4.1e+19, "distance_to_the_next_conduction_band_of_its_spin_eV": 0.0, "hole_mass_mₑ": 2.1, "hole_masses_by_direction_mₑ": {"along b": 1.6, "along a": 2.0, "along c": 3.0}, "hole_density_of_states_mass_mₑ": 1.8, "effective_density_of_valence_states_at_300_K_per_cm3": 6.3e+19, "distance_to_the_next_valence_band_of_its_spin_eV": 0.0}, "ground_state": {"method": "r²SCAN", "program": "dft", "energy_above_hull_meV_per_atom": 11, "magnetic_order": "antiferromagnetic"}, "notes_on_the_results": {"notes": ["The gap of these bands, 0.61 eV, is well under HSE06's, 1.24, but HSE06 can overstate the gaps of such compounds, so either may be the nearer.", "The magnetic cell is twice as large as the crystal's primitive cell. That folds the bands, so the next band can be the same one, brought from another wavevector.", "The remaining notes are on the crystal's structure and ground state.", "The crystal's relaxation began in space group P6_3/mmc with 8 atoms in the primitive cell, and didn't keep that symmetry.", "The crystal lies 11 meV per atom above another structure of this formula, one from our own calculations in space group P6_3/mmc.", "A non-collinear magnetic order, of which none was calculated, is likely to be lower.", "Without a U, the gap in r²SCAN of a compound with moments on an open d shell can be several times too narrow."]}, "run_times": {"this_property": ["r²SCAN single point with band energies, 7 runs (32 atoms, 192 k-points, spin-polarised): from 61 s (bands at 1 k-point) to 4.8 min (bands at 320 k-points) on 16 vCPUs, summing to 18 min.", "BoltzTraP2, band interpolation and Boltzmann transport (32 atoms, 16 bands, 550 irreducible k-points): 29 s on 4 vCPUs (AMD EPYC).", "Together these used 4.8 vCPU-hours."]}}